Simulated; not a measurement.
{"subject": "GaN with Zr on 2.78% of the Ga sites (1.2×10²¹ cm⁻³)", "series": ["Dopants on 2.78% of the Ga sites of GaN (1.2×10²¹ cm⁻³)", "Zr on Ga in GaN"], "host": {"name": "GaN", "space_group": "P6_3mc", "conventional_vectors_ang": {"a": [1.592, 2.757, 0.0], "b": [1.592, -2.757, 0.0], "c": [0.0, 0.0, -5.184]}, "about": "Its lattice was relaxed beforehand in our DFT code, with r²SCAN.", "conduction_edge_at": "Γ", "valence_edge_at": "Γ"}, "cell": {"about": "One neutral dopant in a periodic cell with the undoped lattice, so the dopants form an ordered array, all of them substitutional, with no pairs, clusters or compensating defects. It doesn't show whether so much can be dissolved, or how much of it would be active in a real sample. In particular, one neutral dopant can't form a negative DX centre by taking another's electron.", "formula": "Ga35N36Zr", "nearest_dopants_apart_ang": 9.6, "vectors_ang": [[4.776, -8.272, 0.0], [-4.776, -8.272, 0.0], [0.0, 0.0, -10.369]]}, "structure": {"method": "r²SCAN in VASP 6.6.1 (our patched build), on a k-mesh of 3×3×3, through Γ, with our own optimiser. PBEsol first relaxed 6 starts with no symmetry in a cell of 72 atoms: the dopant on its site, with its neighbours moved out or in, with a bond broken in either of two ways, and shaken. r²SCAN then relaxed the lowest few there, each with the symmetry that it nearly had, and the best once more with no symmetry and a bond stretched. A form with less symmetry is taken only if it's lower by about 0.03 eV. In r²SCAN, a dopant whose valence differs from the replaced atom's began with a moment, and unless one is given lost it, or was lower without it. A hybrid's own relaxation, which wasn't run, might trap a carrier that this leaves free.", "site": "Ga site, beside 4 N", "point_group": "3m", "keeps_the_site's_symmetry": true, "dopant's_move_ang": 0.04, "bonds_ang": ["N 2.045", "N 2.045", "N 2.045", "N 2.060"], "the_replaced_atom's_bonds_ang": ["N 1.946", "N 1.946", "N 1.946", "N 1.954"], "atoms_near_the_dopant_ang": ["Zr 0.000 0.000 0.000", "N 0.000 1.943 -0.636", "N -1.683 -0.972 -0.636", "N 1.683 -0.972 -0.636", "N 0.000 0.000 2.060", "N 0.000 0.000 -3.142", "Ga 0.000 1.878 -2.603", "Ga -1.627 -0.939 -2.603", "Ga 1.627 -0.939 -2.603", "Ga -1.610 -2.799 0.048", "Ga 1.619 2.794 0.048", "Ga 1.610 -2.799 0.048", "Ga 3.229 0.005 0.048", "Ga -1.619 2.794 0.048", "Ga -3.229 0.005 0.048", "Ga 0.000 1.869 2.674", "Ga -1.619 -0.935 2.674", "Ga 1.619 -0.935 2.674", "N 0.000 -3.673 -0.601", "N 3.181 1.836 -0.601", "N -3.181 1.836 -0.601", "N -1.592 -2.756 1.996", "N 1.591 2.756 1.996", "N 1.592 -2.756 1.996", "N 3.182 0.000 1.996", "N -1.591 2.756 1.996", "N -3.182 0.000 1.996"]}, "lattice_strain": {"method": "r²SCAN in VASP 6.6.1 (our patched build): the doped cell's stress, less the undoped cell's and corrected for the plane waves' cutoff and the forces left on its atoms, over the host's stiffness. This is the strain that would free the cell, to first order, averaged over the dopant's orientations. It includes the free carriers' own effect. The bands below are at the undoped lattice, and the gap's further change is the undoped host's under this strain, in r²SCAN.", "known_error": "Against measured lattices, for 17 dopants in Si, Ge, diamond, GaAs, GaSb and two oxides, the median error in the strain over the dopants' density was 0.25 Å³, or 9%, with every sign right, which passed our check. In those oxides, Nb's in SrTiO₃ was 1% too large, and Sn's in In₂O₃ 37% too small. It has no layered host.", "mean_linear_strain_percent": 0.516, "by_axis_percent": {"across c": 0.539, "along c": 0.47}, "linear_strain_over_the_dopants'_density_ang3": 4.23, "gap's_further_change_eV": -0.104}, "bands": {"method": "Each method is a self-consistent run in VASP 6.6.1 (our patched build) on the structure above, with a Gaussian smearing of 0.08 eV and no spin–orbit coupling. Our own script unfolds its orbitals by projecting them on the host's Bloch states. A doped cell's band edge is where most of the weight of the host's edge state has gone, so the dopant's own states may lie in the gap beyond it. Where the dopant splits degenerate states, an edge or valley is the mean of those that fold onto one k-point of the cell. Changes are from the same cell with no dopant, and an edge's own shift is against the mean potential at the cores of the host's atoms beyond the dopant's neighbours. A share on an atom is that of the weight within all the atoms' spheres. Carriers count as free where over half of their orbital (or 35%, if that gives a whole number of them) lies on the host's few states nearest the edge, or nearly all on its nearest dozen, and the edge itself holds some. Two filled orbitals that share one such state evenly count as one. The plane waves reach 430 eV, with the PAW files Ga_d_GW, N_GW and Zr_sv. The undoped host's Fermi surface for that many carriers comes from fine k-meshes of its primitive cell, in the same method, at 0 K, and gives the rigid bands' values. The unfolded band's shift and slope at one pair of k-points then give the values with the dopant, and those with the same carriers in a uniform background in its place. Those points lie away from the array's Bragg planes, on HSE06's surface for the nearest of 0.5, 1, 2 or 3 carriers in the cell. An ordered array also slows an orbital just by mixing in the host's states that it folds nearby, as a random alloy wouldn't. So the slope is divided by that which the same mixture of up to 14 of the nearest would have in the rigid bands. The Fermi level and the edges keep the array's repulsion between those states, except among nearly level ones, whose mean is taken. The optical mass is ne²/ε₀ωp², with ωp unscreened, so a measured plasma edge lies lower by about √ε∞. It has no enhancement by phonons. None of these functionals has the carriers' dynamical screening, which narrows a real doped crystal's gap, and only the hybrid has part of their exchange. The absorption edge is the lowest vertical transition that the carriers don't block, whether or not it's allowed, with no excitons or band tails. The band that holds no carriers is taken to shift as its edge does. The array folds host states near the conduction edge onto each other, and the dopant's self-consistent potential mixes them. The scattering potential is the root-mean-square matrix element between those that first become nearly level, about 1.21 eV from the edge and 0.61 Å⁻¹ apart, times the cell's volume. Where a second band is nearly level at the same wavevector, the mean includes the element with it too, which may be zero by symmetry. In the Born approximation the rate of scattering between them goes as its square. It isn't a mobility, and says nothing of scattering between other states. It's left out where the dopant mixes them strongly with further levels. Levels are from the doped cell's valence edge, and their ranges are over the k-points that were run. The dopant's own are the states with over a quarter of their weight on it, within the energies that were looked at.", "known_error": "The masses missed our check against measured plasma energies: for 10 pairs of host and dopant, HSE06's median error was 32%, and the meta-GGAs' 19 to 34%. In HSE06, Mo in In₂O₃ got no mass, and counts as a miss. P in Ge was within 1%, Sn in In₂O₃ about 10% too light, C in GaAs 45% too heavy, and Nb in SrTiO₃ 65% too light. Two labs' masses for Al in ZnO themselves differ by a factor of 1.8. The rise of the absorption edge, or of the Fermi level over the valence edge, missed our check: for 10 donors in oxides and GaN, HSE06's was always above the measured one, by a median of 0.24 eV, or 82%, and the meta-GGAs' by 0.23 to 0.29 eV. It had the right order in 39 of the 41 pairs of one lab's samples that differ by over 0.05 eV. The gap's narrowing by carriers missed our check: for Si in β-Ga₂O₃ and Zn in GaAs, HSE06 gave only about 12% of that inferred from measurements, and the meta-GGAs about 5%. In our tests on F in ZnO and Al in Si, a cutoff of 620 eV with finer grids moved the meta-GGAs' change of gap, Fermi level and mass by at most 1%. For Al in 54 atoms of Si, a finer k-mesh moved HSE06's by 3%, 1% and under 1%. The array's shape matters. For 147 dopants in two shapes of cell, scaled to one concentration, r²SCAN's change of gap differed by a median of 0.012 eV (28% of it), and for one in ten by over 0.04 eV, or more than its own size. Between two shapes of cell, for 120 donors and acceptors in r²SCAN, the dopant's effect on the Fermi level differed by a median of 0.006 eV (2% of its depth), and for one in ten by over 0.04 eV (9%). Its effect on the mass differed by under 4% of the mass for nine in ten.", "HSE06, a screened hybrid": {"k_mesh": "2×2×2, shifted off Γ", "spin": "It was run without spin.", "outcome": "Each dopant gives 1 free electron to the host's conduction band, or 1.2×10²¹ cm⁻³.", "undoped_gap_eV": 3.199, "gap_change_eV": -0.034, "conduction_edge": {"shift_eV": -0.111, "weight_kept_percent": 98, "on_the_dopant_percent": 0.5}, "valence_edge": {"shift_eV": -0.078, "weight_kept_percent": 92, "on_the_dopant_percent": 0.3}, "free_electrons": {"with_the_dopant": {"fermi_level_above_the_conduction_edge_eV": 1.326, "fermi_level_above_the_valence_edge_eV": 4.491, "absorption_edge's_rise_eV": 1.488, "optical_mass_in_electron_masses": 0.448, "unscreened_plasma_energy_eV": 1.94}, "undoped_in_a_uniform_background": {"gap_change_eV": -0.132, "fermi_level_above_the_conduction_edge_eV": 1.37, "absorption_edge's_rise_eV": 1.433, "optical_mass_in_electron_masses": 0.436, "unscreened_plasma_energy_eV": 1.97}, "undoped_with_rigid_bands": {"fermi_level_above_the_conduction_edge_eV": 1.329, "absorption_edge's_rise_eV": 1.524, "optical_mass_in_electron_masses": 0.446, "optical_mass_by_axis": {"across c": 0.464, "along c": 0.412}, "unscreened_plasma_energy_eV": 1.94, "states_at_the_fermi_level_per_eV_cm3": 2e+21}}, "band_at_the_fermi_surface": {"slope_over_the_undoped_band's": 0.99, "with_only_the_seven_nearest_put_down_to_the_array": 0.99, "with_the_array's_own_slowing": 0.98, "weight_kept_percent": 95, "on_the_dopant_percent": 2.0, "mostly_in_its_shell": "d", "on_the_replaced_atom_when_undoped_percent": 1.0}, "scattering_potential_for_electrons_eV_ang3": 25.0, "dopant's_own_levels": [{"shell": "d", "lies": "in the conduction band", "mean_eV": 5.13, "filled_percent": 0, "on_the_dopant_percent": 52}, {"shell": "d", "lies": "in the conduction band", "filled_percent": 0, "on_the_dopant_percent": 47}], "energies_looked_at_eV": [-1.2, 6.7]}, "r²SCAN, a meta-GGA": {"k_mesh": "4×4×4, shifted off Γ", "spin": "It was run without spin.", "outcome": "Each dopant gives 1 free electron to the host's conduction band, or 1.2×10²¹ cm⁻³.", "undoped_gap_eV": 2.327, "gap_change_eV": 0.063, "conduction_edge": {"shift_eV": -0.009, "weight_kept_percent": 97, "on_the_dopant_percent": 0.5}, "valence_edge": {"shift_eV": -0.072, "weight_kept_percent": 92, "on_the_dopant_percent": 0.3}, "free_electrons": {"with_the_dopant": {"fermi_level_above_the_conduction_edge_eV": 1.296, "fermi_level_above_the_valence_edge_eV": 3.686, "absorption_edge's_rise_eV": 1.545, "optical_mass_in_electron_masses": 0.48, "unscreened_plasma_energy_eV": 1.87}, "undoped_in_a_uniform_background": {"gap_change_eV": -0.023, "fermi_level_above_the_conduction_edge_eV": 1.343, "absorption_edge's_rise_eV": 1.506, "optical_mass_in_electron_masses": 0.462, "unscreened_plasma_energy_eV": 1.91}, "undoped_with_rigid_bands": {"fermi_level_above_the_conduction_edge_eV": 1.338, "absorption_edge's_rise_eV": 1.524, "optical_mass_in_electron_masses": 0.462, "optical_mass_by_axis": {"across c": 0.482, "along c": 0.428}, "unscreened_plasma_energy_eV": 1.91, "states_at_the_fermi_level_per_eV_cm3": 2e+21}, "rigid_bands'_change_with_spin_orbit_coupling": {"fermi_level's_depth_eV": 0.0, "optical_mass_percent": 0}}, "band_at_the_fermi_surface": {"slope_over_the_undoped_band's": 0.96, "with_only_the_seven_nearest_put_down_to_the_array": 0.96, "with_the_array's_own_slowing": 0.95, "weight_kept_percent": 94, "on_the_dopant_percent": 3.1, "mostly_in_its_shell": "d", "on_the_replaced_atom_when_undoped_percent": 1.0}, "scattering_potential_for_electrons_eV_ang3": 16.0, "dopant's_own_levels": [{"shell": "d", "lies": "in the conduction band", "mean_eV": 4.26, "range_eV": [3.96], "filled_percent": 0, "on_the_dopant_percent": 55}], "energies_looked_at_eV": [-1.2, 5.9]}, "TASK, a meta-GGA made for band gaps": {"k_mesh": "4×4×4, shifted off Γ", "spin": "It was run without spin.", "outcome": "Each dopant gives 1 free electron to the host's conduction band, or 1.2×10²¹ cm⁻³.", "undoped_gap_eV": 2.987, "gap_change_eV": 0.045, "conduction_edge": {"shift_eV": -0.03, "weight_kept_percent": 97, "on_the_dopant_percent": 0.5}, "valence_edge": {"shift_eV": -0.076, "weight_kept_percent": 92, "on_the_dopant_percent": 0.3}, "free_electrons": {"with_the_dopant": {"fermi_level_above_the_conduction_edge_eV": 1.286, "fermi_level_above_the_valence_edge_eV": 4.318, "absorption_edge's_rise_eV": 1.521, "optical_mass_in_electron_masses": 0.47, "unscreened_plasma_energy_eV": 1.89}, "undoped_in_a_uniform_background": {"gap_change_eV": -0.045, "fermi_level_above_the_conduction_edge_eV": 1.334, "absorption_edge's_rise_eV": 1.478, "optical_mass_in_electron_masses": 0.443, "unscreened_plasma_energy_eV": 1.95}, "undoped_with_rigid_bands": {"fermi_level_above_the_conduction_edge_eV": 1.325, "absorption_edge's_rise_eV": 1.514, "optical_mass_in_electron_masses": 0.444, "optical_mass_by_axis": {"across c": 0.465, "along c": 0.409}, "unscreened_plasma_energy_eV": 1.95, "states_at_the_fermi_level_per_eV_cm3": 2e+21}}, "band_at_the_fermi_surface": {"slope_over_the_undoped_band's": 0.95, "with_only_the_seven_nearest_put_down_to_the_array": 0.94, "with_the_array's_own_slowing": 0.94, "weight_kept_percent": 91, "on_the_dopant_percent": 4.5, "mostly_in_its_shell": "d", "on_the_replaced_atom_when_undoped_percent": 1.0}, "scattering_potential_for_electrons_eV_ang3": 17.0, "dopant's_own_levels": [{"shell": "d", "lies": "in the conduction band", "mean_eV": 4.62, "range_eV": [4.51, 4.72], "filled_percent": 0, "on_the_dopant_percent": 70}, {"shell": "d", "lies": "in the conduction band", "mean_eV": 5.31, "range_eV": [5.04, 5.64], "filled_percent": 0, "on_the_dopant_percent": 37}], "energies_looked_at_eV": [-1.2, 6.5]}, "LAK, a meta-GGA made for gaps and bonding": {"k_mesh": "4×4×4, shifted off Γ", "spin": "It was run without spin.", "outcome": "Each dopant gives 1 free electron to the host's conduction band, or 1.2×10²¹ cm⁻³.", "undoped_gap_eV": 2.704, "gap_change_eV": 0.061, "conduction_edge": {"shift_eV": -0.01, "weight_kept_percent": 97, "on_the_dopant_percent": 0.5}, "valence_edge": {"shift_eV": -0.071, "weight_kept_percent": 92, "on_the_dopant_percent": 0.3}, "free_electrons": {"with_the_dopant": {"fermi_level_above_the_conduction_edge_eV": 1.255, "fermi_level_above_the_valence_edge_eV": 4.021, "absorption_edge's_rise_eV": 1.501, "optical_mass_in_electron_masses": 0.489, "unscreened_plasma_energy_eV": 1.86}, "undoped_in_a_uniform_background": {"gap_change_eV": -0.022, "fermi_level_above_the_conduction_edge_eV": 1.304, "absorption_edge's_rise_eV": 1.466, "optical_mass_in_electron_masses": 0.459, "unscreened_plasma_energy_eV": 1.91}, "undoped_with_rigid_bands": {"fermi_level_above_the_conduction_edge_eV": 1.299, "absorption_edge's_rise_eV": 1.483, "optical_mass_in_electron_masses": 0.46, "optical_mass_by_axis": {"across c": 0.478, "along c": 0.427}, "unscreened_plasma_energy_eV": 1.91, "states_at_the_fermi_level_per_eV_cm3": 2e+21}}, "band_at_the_fermi_surface": {"slope_over_the_undoped_band's": 0.94, "with_only_the_seven_nearest_put_down_to_the_array": 0.94, "with_the_array's_own_slowing": 0.93, "weight_kept_percent": 90, "on_the_dopant_percent": 5.2, "mostly_in_its_shell": "d", "on_the_replaced_atom_when_undoped_percent": 1.0}, "scattering_potential_for_electrons_eV_ang3": 18.0, "dopant's_own_levels": [{"shell": "d", "lies": "in the conduction band", "mean_eV": 4.3, "range_eV": [4.2, 4.4], "filled_percent": 0, "on_the_dopant_percent": 70}, {"shell": "d", "lies": "in the conduction band", "mean_eV": 4.92, "range_eV": [4.68, 5.26], "filled_percent": 0, "on_the_dopant_percent": 38}], "energies_looked_at_eV": [-1.2, 6.3]}}, "run_times": ["PBEsol relaxation of a doped cell in VASP, 6 runs (72 atoms): 172 to 338 s each on 16 vCPUs (AMD EPYC).", "r²SCAN relaxation of a doped cell in VASP, 3 runs (72 atoms): 1,125 to 5,129 s each on 32 vCPUs (AMD EPYC, Intel Xeon).", "r²SCAN bands of the doped cell in VASP (72 atoms): 706 s on 32 vCPUs (Intel Xeon).", "r²SCAN stress of the doped cell in VASP (72 atoms): 2,548 s on 16 vCPUs (AMD EPYC).", "r²SCAN stress of the undoped cell in VASP (72 atoms): 1,256 s on 16 vCPUs (AMD EPYC).", "r²SCAN bands of the undoped cell in VASP (72 atoms): 495 s on 32 vCPUs (AMD EPYC).", "r²SCAN bands of the undoped cell with carriers in a uniform background in VASP (72 atoms): 407 s on 32 vCPUs (Intel Xeon).", "TASK bands of the doped cell in VASP (72 atoms): 947 s on 32 vCPUs (AMD EPYC).", "TASK bands of the undoped cell in VASP (72 atoms): 586 s on 32 vCPUs (AMD EPYC).", "TASK bands of the undoped cell with carriers in a uniform background in VASP (72 atoms): 697 s on 32 vCPUs (AMD EPYC).", "LAK bands of the doped cell in VASP (72 atoms): 392 s on 32 vCPUs (Intel Xeon).", "LAK bands of the undoped cell in VASP (72 atoms): 437 s on 32 vCPUs (AMD EPYC).", "LAK bands of the undoped cell with carriers in a uniform background in VASP (72 atoms): 468 s on 32 vCPUs (AMD EPYC).", "HSE06 bands of the doped cell in VASP (72 atoms): 5,873 s on 32 vCPUs (AMD EPYC).", "HSE06 bands of the undoped cell in VASP (72 atoms): 3,300 s on 32 vCPUs (AMD EPYC).", "HSE06 bands of the undoped cell with carriers in a uniform background in VASP (72 atoms): 4,248 s on 32 vCPUs (AMD EPYC)."]}